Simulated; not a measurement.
{"formula": "Rh2Zn2Si", "space_group": "P4/mbm", "property": "electric field gradients and quadrupole couplings", "method": {"name": "r²SCAN", "program": "dft", "known_error": "In our tests on 74 crystals, 83 quadrupole couplings of various elements lay typically 10% from the measured ones, and within 25% four times in five, though small ones can be far off."}, "notes": ["The gradients are for atoms at rest. Vzz is the tensor's principal value of largest size. A coupling is the size of eQVzz/h, for the isotope's tabulated quadrupole moment Q (Stone, IAEA, INDC(NDS)-0833, 2021)."], "caution": "Some of these results are doubtful; see the notes after them.", "values": {"sites": {"Rh": {"Vzz_1e21_V_per_m2": 5.48, "asymmetry": 0.43}, "Zn": {"Vzz_1e21_V_per_m2": -5.05, "asymmetry": 0.98, "isotope": "67Zn", "quadrupole_coupling_size_MHz": 14.9, "highest_NQR_line_MHz": 3.95}, "Si": {"Vzz_1e21_V_per_m2": 8.6, "asymmetry": 0.0}}}, "structure": {"cell": {"a": 6.05, "c": 3.971}, "sites": [["Rh", "4g", 0.157, 0.657, 0], ["Zn", "4h", 0.3497, 0.8497, 0.5], ["Si", "2a", 0, 0, 0]], "relaxed_in": "r²SCAN", "starting_structure": "a calculated one from the Alexandria database"}, "ground_state": {"method": "r²SCAN", "program": "dft", "energy_above_hull_meV_per_atom": 107, "magnetic_order": "none"}, "notes_on_the_results": {"notes": ["At Rh and Si, a coarser mesh of k-points may change the gradient by up to a quarter, or by 0.04 × 10²¹ V/m² where it is small.", "Where the asymmetry is near 1, Vzz's sign and axis say little."]}, "run_times": {"this_property": ["r²SCAN single point with electric field gradients (10 atoms, 2,816 k-points): 11 s on 16 vCPUs (AMD EPYC).", "r²SCAN single point with electric field gradients (10 atoms, 1,296 k-points): 37 s on 4 vCPUs (Intel Xeon).", "Together these used 5.4 vCPU-minutes."]}}